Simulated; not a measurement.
{"formula": "InAs", "space_group": "F-43m", "property": "a dopant's or impurity's charge states, levels and formation energy", "of": {"defect": "Hf on In's site"}, "series": ["Guests on In's site in InAs (F-43m)", "Hf on In's site in different crystals"], "results": {"r²SCAN+rVV10": {"method": {"name": "r²SCAN+rVV10 supercell at one k-point, searched from several starting structures in PBEsol, corrected for its size, and set against HSE06's band edges, with the energies of the states that are stable or nearly so from a larger supercell of 128 atoms at four k-points", "program": "VASP 6.6.1 for the supercells and the alignment of the band edges, and our DFT code for the host's permittivities, gap in HSE06 and competing phases, with our own scripts for the search, the relaxations and the size correction", "known_error": "As it's run here, against 33 measured levels of 4d and 5d metals on a site (21 in Si or Ge), this method was 0.18 eV off on average, or 14% of the gap (35% at worst), and mostly too high, where guessing mid-gap is 26% off. Any that it didn't find in the gap (5) count as at its edge. That passed our mark. As it's run here, 16 levels of single donors were 0.12 eV from measured ones on average, or 39% of their mean depth. It gave no value for 4 more, which may be the harder ones. For impurities of all sorts it missed our pass mark in Ge, since it lacked over a fifth of the levels and it often mistook the change from one guest to another: 29 levels were 24% of the gap off on average, and mostly too high. The tests of the method as it's run here weren't blind: the calculation, and our rules for which values count, were refined after results on those cases had been seen, though nothing was fitted to them. With earlier builds and no larger supercell, a blind test missed our pass mark on 20 donors, whose depths were 0.15 eV from measured ones on average (75% of the mean depth). Formation energies were checked only for 8 interstitial 3d metals in Si, and were 0.43 eV (16%) from measured ones on average, and mostly too low.", "formation_energies": "They are VASP's, all raised by 0.01 eV, which is our DFT code's difference from it on single points at a charge of +1, each with its own elements. That is because VASP's PAW files here are lighter."}, "values": {"host_band_gap_in_HSE06_eV": 0.43, "stable_charges": [1, 0], "further_charges_may_be_stable": true, "transition_levels": [{"charges": "+1/0", "rests_on": "a hydrogen-like model with r²SCAN's band mass", "above_valence_band_eV": 0.42, "below_conduction_band_eV": 0.0, "kind": "shallow donor"}], "formation_energy_with_fermi_level_at_valence_band_top_eV": {"+1": 0.95, "0": 1.37}, "formation_energy_with_fermi_level_in_mid_gap_eV": 1.16, "growth_for_these_energies": {"favours_the_defect": "most", "chemical_potentials_from_elements_at_0_K_eV": {"Hf": -2.06, "In": -0.44}, "in_equilibrium_with": ["solid HfAs from the Materials Project"]}}, "bader_charges": {"method": "Bader's partition of r²SCAN+rVV10's density in our DFT code, on VASP's structures and spins, in units of e. They are usually much smaller than formal charges.", "by_the_cell's_charge": {"+1": {"guest": 1.84, "atom_that_it_replaces": 0.84, "nearest_neighbours": [{"element": "As", "count": 4, "mean_charge": -1.05, "in_the_perfect_crystal": -0.84}]}}}, "second_code": {"method": "Our DFT code repeated the stable states in r²SCAN+rVV10 as single points on VASP's structures and spins, with its own PAW files and its own energies of the elements. It then searched each for a lower electronic state, with the spin free and the atoms held. The structures, the band edges, any change in a larger supercell and any hydrogen-like estimate are taken from the first calculation, so those aren't checked.", "formation_energy_from_the_elements_in_mid_gap": {"VASP_eV": -0.48, "dft_eV": -0.46, "difference_as_percent": 2.9}, "search_by_charge": {"+1": "It found no state more than 0.05 eV lower."}}}, "HSE06": {"method": {"name": "HSE06 supercell at one k-point, with the atoms relaxed from where r²SCAN+rVV10 left them after a search in PBEsol, and corrected for its size, with r²SCAN+rVV10's changes of energy in a larger supercell of 128 atoms at four k-points", "program": "Our DFT code, after the semilocal runs in VASP 6.6.1, with our own scripts for the search, the relaxations and the size correction", "known_error": "As it's run here, against 33 measured levels of 4d and 5d metals on a site (21 in Si or Ge), this method was 0.12 eV off on average, or 10% of the gap (32% at worst), and mostly too high, where guessing mid-gap is 26% off. Any that it didn't find in the gap (6) count as at its edge. That passed our mark. As it's run here, 19 levels of single donors were 0.10 eV from measured ones on average, or 32% of their mean depth. It gave no value for 1 more, which may be the harder ones. For impurities of all sorts it missed our pass mark in Ge, since it lacked over a fifth of the levels and it often mistook the change from one guest to another: 30 levels were 24% of the gap off on average, and mostly too high. The tests of the method as it's run here weren't blind: the calculation, and our rules for which values count, were refined after results on those cases had been seen, though nothing was fitted to them. With an earlier build of VASP, no larger supercell and the atoms held, a blind test missed our pass mark on 20 donors, whose depths were 0.13 eV from measured ones on average (59% of the mean depth)."}, "values": {"host_band_gap_eV": 0.43, "stable_charges": [1, 0], "further_charges_may_be_stable": true, "transition_levels": [{"charges": "+1/0", "rests_on": "a hydrogen-like model with r²SCAN's band mass", "above_valence_band_eV": 0.43, "below_conduction_band_eV": 0.0, "kind": "shallow donor"}]}}, "DD-RSH-CAM": {"method": {"name": "DD-RSH-CAM supercell at one k-point, with the atoms relaxed from where r²SCAN+rVV10 left them after a search in PBEsol, and corrected for its size, with r²SCAN+rVV10's changes of energy in a larger supercell of 128 atoms at four k-points", "program": "Our DFT code, after the semilocal runs in VASP 6.6.1, with our own scripts for the search, the relaxations and the size correction", "known_error": "As it's run here, against 31 measured levels of 4d and 5d metals on a site (21 in Si or Ge), this method was 0.17 eV off on average, or 13% of the gap (32% at worst), and mostly too high, where guessing mid-gap is 25% off. Any that it didn't find in the gap (6) count as at its edge. That passed our mark. It gave no value for 2 more. As it's run here, 20 levels of single donors were 0.15 eV from measured ones on average, or 50% of their mean depth, and mostly too deep. For impurities of all sorts it missed our pass mark in Ge, since it lacked over a fifth of the levels and it often mistook the change from one guest to another: 30 levels were 23% of the gap off on average, and mostly too high. The tests of the method as it's run here weren't blind: the calculation, and our rules for which values count, were refined after results on those cases had been seen, though nothing was fitted to them. With an earlier build of VASP, no larger supercell and the atoms held, a blind test missed our pass mark on 17 donors, whose depths were 0.19 eV from measured ones on average (79% of the mean depth)."}, "values": {"host_band_gap_eV": 0.53, "stable_charges": [1, 0], "further_charges_may_be_stable": true, "transition_levels": [{"charges": "+1/0", "rests_on": "a hydrogen-like model with r²SCAN's band mass", "above_valence_band_eV": 0.53, "below_conduction_band_eV": 0.0, "kind": "shallow donor"}]}}}, "agreement": "The functionals r²SCAN+rVV10, HSE06 and DD-RSH-CAM agree that this defect can turn positive (a donor level), and that it is stable at a charge of +1 and 0. A level counts here however deep it is, and needn't dope the crystal. Further charges may be stable in each. The one level that can be compared is (+1/0): r²SCAN+rVV10, HSE06 and DD-RSH-CAM make it shallow by the same hydrogen-like model, and differ by 2% of the gap. These results aren't independent: the hybrids start from r²SCAN+rVV10's structures and spins, or from each other's, and try no other charge, and r²SCAN+rVV10 takes HSE06's band edges.", "formation_energy_from_the_elements_in_mid_gap": {"about": "The guest comes from its element at 0 K, and any atom that it replaces returns to its own, so no compound limits their chemical potentials. The Fermi level is in the middle of HSE06's gap, and each method has its own lowest charge there. The elements have r²SCAN's structures and magnetic orders in each method, but for weak moments and moves worth under 0.05 eV, and any change that r²SCAN found in a larger supercell is added in each. Unless it's noted otherwise, the r²SCAN and rev-vdW-DF2 values are VASP's, shifted by our DFT code's difference from it on single points in r²SCAN. The HSE06 value comes from the same code and supercells as its levels, with no dispersion forces. The rev-vdW-DF2 value comes from single points in VASP on r²SCAN's structures and spins, at each charge within 0.5 eV of the lowest in r²SCAN. HSE06's and rev-vdW-DF2's formation energies haven't been checked against measurements. HSE06's value rests on elemental Hf, and a hybrid is poorly suited to a metal with partly filled d bands.", "r²SCAN+rVV10": {"program": "VASP, shifted towards our DFT code", "charge": 1, "energy_eV": -0.46}, "HSE06": {"program": "our DFT code", "charge": 1, "energy_eV": -0.47, "by_charge_with_fermi_level_at_valence_band_top_eV": {"+1": -0.69}}, "rev-vdW-DF2": {"program": "VASP, shifted towards our DFT code", "charge": 1, "energy_eV": -0.42}, "agreement": {"on_the_sign": "they agree", "spread_eV": 0.05, "spread_as_percent_of_the_mean_size": 11}}, "explaining_quantities": {"about": "These are for the first supercell, and the charges that came out stable, except those whose energy is only an estimate. Each functional relaxes from the last one's structure, and stops once it's predicted to gain under 8 meV more (16 in r²SCAN, after its first step), so distances may be a few hundredths of an Å off its own minimum, or still the last one's. One k-point can split bonds that should be equal, by as much as 6% for a soft centre in a narrow gap, and so a splitting of that size doesn't show a real distortion. A guest's move off its site may be false too. Orbitals are Kohn–Sham ones at the supercell's one k-point, which misses the band edges, and count from that functional's own valence-band top with no correction for the cell's charge, so they aren't transition levels. The nearest atoms needn't all be bonded.", "host_band_edges_on_r²SCAN+rVV10's_structure_with_the_mean_potentials_aligned": {"r²SCAN+rVV10": {"valence_band_top_eV": 0.0, "conduction_band_bottom_eV": 0.13}, "HSE06": {"valence_band_top_eV": -0.16, "conduction_band_bottom_eV": 0.26}}, "host_static_permittivity_in_HSE06_principal_values": [14.7, 14.7, 14.7], "r²SCAN+rVV10": {"moments_and_shares": "within VASP's atomic spheres", "nearest_atoms_of_the_replaced_atom_Å": {"As": [2.63, 2.63, 2.64, 2.64]}, "by_charge": {"+1": {"no_atom_moved_in_this_functional": true, "nearest_atoms_Å": {"As": [2.57, 2.58, 2.59, 2.58]}, "guest_off_its_site_Å": 0.09, "largest_move_of_a_host_atom_Å": 0.12, "the_cell's_moment_μB": 0, "highest_filled_orbital": {"eV": -0.21, "percent_on_the_guest": 2}, "lowest_empty_orbital": {"eV": 1.28, "percent_on_the_guest": 44}}}}, "HSE06": {"moments_and_shares": "Hirshfeld's and Voronoi's, in our DFT code", "nearest_atoms_of_the_replaced_atom_Å": {"As": [2.63, 2.63, 2.64, 2.64]}, "by_charge": {"+1": {"nearest_atoms_Å": {"As": [2.61, 2.61, 2.62, 2.62]}, "guest_off_its_site_Å": 0.08, "largest_move_of_a_host_atom_Å": 0.08, "the_cell's_moment_μB": 0, "highest_filled_orbital": {"eV": -0.27, "percent_on_the_guest": 2}, "lowest_empty_orbital": {"eV": 1.71, "percent_on_the_guest": 33}}}}, "DD-RSH-CAM": {"moments_and_shares": "Hirshfeld's and Voronoi's, in our DFT code", "nearest_atoms_of_the_replaced_atom_Å": {"As": [2.63, 2.63, 2.64, 2.64]}, "by_charge": {"+1": {"nearest_atoms_Å": {"As": [2.61, 2.61, 2.61, 2.61]}, "guest_off_its_site_Å": 0.09, "largest_move_of_a_host_atom_Å": 0.08, "the_cell's_moment_μB": 0, "highest_filled_orbital": {"eV": -0.26, "percent_on_the_guest": 2}, "lowest_empty_orbital": {"eV": 1.74, "percent_on_the_guest": 37}}}}}, "structure": {"host": {"relaxed_in": "r²SCAN+rVV10", "relaxed_by": "our DFT code", "cell": {"a": 6.082}, "sites": [["In", "4a", 0, 0, 0], ["As", "4c", 0.25, 0.25, 0.25]], "starting_structure": "a measured one from the Crystallography Open Database"}, "defect_in_r²SCAN+rVV10": {"supercell_vectors_Å": [[9.123, 0.0, -9.123], [0.0, 9.123, -9.123], [9.123, 9.123, 0.0]], "the_16_nearest_atoms_from_the_guest_by_charge_Å": {"+1": [["As", 1.45, 1.56, 1.45], ["As", -1.45, 1.57, -1.44], ["As", -1.52, -1.42, 1.54], ["As", 1.54, -1.42, -1.51], ["In", -3.05, -2.96, -0.01], ["In", 0.01, -2.97, -3.05], ["In", 3.07, -2.96, 0.04], ["In", 0.03, -2.96, 3.08], ["In", -3.03, 0.1, -3.03], ["In", 3.05, 0.11, 3.05], ["In", 3.07, 0.14, -3.04], ["In", -3.05, 0.13, 3.07], ["In", 0.04, 3.14, -3.03], ["In", -3.03, 3.14, 0.04], ["In", -0.01, 3.14, 3.05], ["In", 3.05, 3.14, -0.01]]}}}, "notes": {"on all the methods": ["Charges from +1 to −1 were calculated, in a supercell of 54 atoms whose images lie 12.9 Å apart. There, at one mean-value k-point, away from Γ, VASP relaxed 14 defect structures with PBEsol, and then, with r²SCAN+rVV10, the best at each charge that the defect held. A relaxation stops, often at its first step in the second functional, once it is predicted to gain under 4 meV more in the first or 8 meV in the second (16 after its first step), and that gain is counted. One that runs out of steps may have up to 50 meV left. The size correction (after Kumagai and Oba) uses a static permittivity of 14.7, from our DFT code's perturbation theory with HSE06. Of the structures in PBEsol, 4 began from random distortions, at a charge of +1. Where PBEsol left other forms near the best there, the lowest few were relaxed in r²SCAN+rVV10 too. That stage found no clearly lower state that is counted.", "With so narrow a gap in r²SCAN the bands are far from parabolic, so the band mass is rough, and so is a shallow level's depth.", "Only the nearest neighbours are listed, so longer bonds may be left out.", "Every value leaves out spin–orbit coupling, which in r²SCAN+rVV10 narrows the host's gap by 0.11 eV (80%). It is strong in the 5d shell of Hf, so any level or spin that involves that shell is less sure.", "The host was relaxed with its symmetry kept. On a coarser k-mesh that both codes took, VASP's gap with the supercell's PAW files differs from our DFT code's in HSE06 by −0.006 eV (−1.5%), and in DD-RSH-CAM by −0.042 eV (−7.8%). The conduction-band bottom is set by our DFT code's gap, so depths below it from VASP's cells would change by as much against VASP's own.", "DD-RSH-CAM's share of exact exchange comes from the electronic permittivity in HSE06, since r²SCAN nearly closes the gap, and wasn't made self-consistent. Fitted to the screening in the random-phase approximation on r²SCAN's bands, its inverse range is 1.17 Å⁻¹.", "Spin–orbit coupling closes the host's gap in r²SCAN, or nearly does, and may invert its bands, so that gap's change may understate how far the edges move.", "The search can still miss a lower structure. In 91 settled defects of a random sample, twelve further random starting structures at each charge that they held lowered the least energy at some Fermi level by over 0.1 eV in 11, in r²SCAN's first supercell. The median of those falls was 0.4 eV (17% of the gap), and the largest 1.9 eV. Counting unstable charges too, 27 of 424 states fell by over 0.1 eV. This record's values include no such further random structures.", "To scale any error here, 0.1 eV is 23% of this crystal's gap in HSE06. The tests and other runs of ours that the methods' notes cite mostly used earlier builds of the programs."], "on r²SCAN+rVV10": ["Aligned by the mean electrostatic potential, HSE06's valence-band top lies 0.16 eV below r²SCAN+rVV10's, and its conduction-band bottom 0.14 eV above r²SCAN+rVV10's, whose gap is 0.13 eV with the supercell's settings. Unless it is said below, a deep level stays put while those edges move, so its depth changes by that edge's shift.", "With r²SCAN+rVV10, VASP also relaxed the states that are stable or nearly so in a larger supercell, of 128 atoms whose images lie 17.2 Å apart, and corrected them likewise. That changed their energies by +0.02 eV at +1. In that cell they and the perfect crystal were last relaxed with four k-points in place of one, which by itself changed their energies by up to 0.01 eV. The results include those changes, while the structures are the first cell's. Any other charge takes the change of the nearest one that was repeated. Counting from the valence-band top, the first cell alone gave (+1/0) shallow, under 0.01 eV from the conduction-band bottom by a hydrogen-like model.", "The level (+1/0) is shallow: no deeper state of its electron was found by a search that began in PBEsol, and a hydrogen-like model with a calculated band mass of 0.046 free-electron masses binds it by under 0.01 eV.", "At a charge of +1, it has 4 As at 2.58 Å, where In had 4 As at 2.63 Å.", "Where Hf has a partly filled d or f shell, its levels are less sure, since r²SCAN misplaces such a shell. At a charge of −1 the extra electrons spread widely from each of the search's usual starting structures that settled in PBEsol, whose conduction band lies too low. So three distorted starting structures were relaxed again at a k-point where that band lies 0.63 eV higher. None gave a settled structure with those electrons localised in the gap. A DX centre isn't ruled out.", "The chemical potentials rest on energies at 0 K in r²SCAN+rVV10, by our DFT code, of the elements, the host and any competing phases, each relaxed within its symmetry and searched for lower magnetic states in small cells. Those phases were picked from lists of known and predicted crystals by earlier calculations and learned potentials' estimates, so one may have been missed. Unmeasured cells that seem to be only the host with a little of the guest weren't counted.", "The formation energy depends only on the difference between the two chemical potentials, and other pairs may give the same."], "on HSE06": ["Our DFT code then relaxed the perfect cell and two of the defect's structures in HSE06, on the same lattice but without dispersion forces. The perfect cell's atoms hardly moved. The valence-band top is the perfect cell's highest level, moved by HSE06's step from its k-point to the true top, and the gap of 0.4 eV is HSE06's by our DFT code.", "At each structure's end our DFT code searched for a lower electronic state, with the net spin free. The atoms were held in that search, so it can miss a state that is lower only once they have moved. For the states that count it found none more than 0.03 eV lower.", "With r²SCAN+rVV10, VASP also relaxed the states that are stable or nearly so in a larger supercell, of 128 atoms whose images lie 17.2 Å apart, and corrected them likewise. That changed their energies by +0.02 eV at +1. In that cell they and the perfect crystal were last relaxed with four k-points in place of one, which by itself changed their energies by up to 0.01 eV. HSE06 wasn't run in that cell, and its energies at those charges are given the same changes. Any other charge takes the change of the nearest one that was repeated.", "As the Fermi level rises through the gap, the defect's charge goes from +1 to 0. (+1/0) is shallow: no deeper state of its electron was found, and a hydrogen-like model with a calculated band mass of 0.046 free-electron masses binds it by under 0.01 eV. No negative state was found to be stable in the gap.", "Counting from the valence-band top, the study from r²SCAN+rVV10's energies, in the same gap, has (+1/0) shallow, under 0.01 eV from the conduction-band bottom by a hydrogen-like model.", "At a charge of +1, it has 4 As at 2.62 Å, where In had 4 As at 2.63 Å.", "The defect's own relaxation in HSE06 gained 0.02 eV at +1 and 0.01 eV at 0.", "Where Hf has a partly filled d or f shell, its levels are less sure, since its starting structures and spins come from semilocal functionals, and a hybrid too can misplace such a shell. At a charge of −1 the extra electrons spread widely from each of the search's usual starting structures that settled in PBEsol, whose conduction band lies too low. So three distorted starting structures were relaxed again at a k-point where that band lies 0.63 eV higher. None gave a settled structure with those electrons localised in the gap. A DX centre isn't ruled out.", "A shallow level's depth isn't the hybrid's own, since the model takes the mass and permittivity that the study in r²SCAN used."], "on DD-RSH-CAM": ["Our DFT code then relaxed the perfect cell and two of the defect's structures in DD-RSH-CAM, on the same lattice but without dispersion forces. The perfect cell's atoms hardly moved. The valence-band top is the perfect cell's highest level, moved by DD-RSH-CAM's step from its k-point to the true top, and the gap of 0.5 eV is DD-RSH-CAM's by our DFT code. DD-RSH-CAM's share of exact exchange falls from 100% at short range to 8% at long range, which is the inverse of the crystal's electronic permittivity, and is half way between at 0.4 Å.", "At each structure's end our DFT code searched for a lower electronic state, with the net spin free. The atoms were held in that search, so it can miss a state that is lower only once they have moved. For the states that count it found none more than 0.03 eV lower.", "With r²SCAN+rVV10, VASP also relaxed the states that are stable or nearly so in a larger supercell, of 128 atoms whose images lie 17.2 Å apart, and corrected them likewise. That changed their energies by +0.02 eV at +1. In that cell they and the perfect crystal were last relaxed with four k-points in place of one, which by itself changed their energies by up to 0.01 eV. DD-RSH-CAM wasn't run in that cell, and its energies at those charges are given the same changes. Any other charge takes the change of the nearest one that was repeated.", "As the Fermi level rises through the gap, the defect's charge goes from +1 to 0. (+1/0) is shallow: no deeper state of its electron was found, and a hydrogen-like model with a calculated band mass of 0.046 free-electron masses binds it by under 0.01 eV. No negative state was found to be stable in the gap.", "Counting from the valence-band top, the study from r²SCAN+rVV10's energies, in HSE06's gap of 0.4 eV, has (+1/0) shallow, under 0.01 eV from the conduction-band bottom by a hydrogen-like model.", "At a charge of +1, it has 4 As at 2.61 Å, where In had 4 As at 2.63 Å.", "The defect's own relaxation in DD-RSH-CAM gained 0.01 eV at +1 and 0.01 eV at 0.", "Where Hf has a partly filled d or f shell, its levels are less sure, since its starting structures and spins come from semilocal functionals, and a hybrid too can misplace such a shell. At a charge of −1 the extra electrons spread widely from each of the search's usual starting structures that settled in PBEsol, whose conduction band lies too low. So three distorted starting structures were relaxed again at a k-point where that band lies 0.63 eV higher. None gave a settled structure with those electrons localised in the gap. A DX centre isn't ruled out.", "A shallow level's depth isn't the hybrid's own, since the model takes the mass and permittivity that the study in r²SCAN used."]}, "run_times": ["HSE06 single point, with a search for lower states, in our DFT code (54 atoms): 255 s on 8 vCPUs (AMD EPYC).", "HSE06 relaxation, with a search for lower states, in our DFT code (54 atoms): 146 s on 8 vCPUs (AMD EPYC).", "HSE06 band edges of the host in our DFT code (2 atoms): 5 s on 16 vCPUs (AMD EPYC).", "HSE06 relaxation, with a search for lower states, in our DFT code, 2 runs (54 atoms): 14 to 53 s each on one H200.", "DD-RSH-CAM single point, with a search for lower states, in our DFT code (54 atoms): 230 s on 8 vCPUs (AMD EPYC).", "DD-RSH-CAM relaxation, with a search for lower states, in our DFT code (54 atoms): 110 s on 8 vCPUs (AMD EPYC).", "DD-RSH-CAM band edges of the host in our DFT code (2 atoms): 8 s on 16 vCPUs (AMD EPYC).", "DD-RSH-CAM relaxation, with a search for lower states, in our DFT code, 2 runs (54 atoms): 21 to 37 s each on one H200.", "HSE06 single point of a reference in our DFT code, 2 runs (1 to 2 atoms): 15 to 21 s each on 8 vCPUs (AMD EPYC).", "r²SCAN+rVV10 single point, with a search for lower states, in our DFT code, 2 runs (54 atoms): 44 s each on 8 vCPUs (AMD EPYC).", "r²SCAN+rVV10 single point of a reference in our DFT code, 2 runs (1 to 2 atoms): 3 to 6 s each on 8 vCPUs (AMD EPYC)."]}